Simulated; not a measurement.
{"formula": "K2Li2PdO4", "space_group": "C2/m", "property": "relaxed structure and formation energy", "method": {"name": "r²SCAN", "program": "dft", "known_error": "On oxides and halides in our tests, it missed measured formation enthalpies by 0.07 eV per atom and volumes by 1% on average. Its competing phases and elements may have used any of our builds. Put on one zero, their energies agreed within 0.13 meV per atom in nine of ten, but about one magnetic run in fifty ended in another state."}, "notes": ["A learned potential took the relaxation's first steps, and DFT finished it. No distortion of lower symmetry was looked for, except any that an order of spins or orbitals brings, so the crystal may be unstable against one.", "The hull is built from a list of measured and predicted phases of these elements, in the same method. Most of those were relaxed by a learned potential and then loosely by DFT, which in a few left the potential's cell as it was.", "In our tests the cohesive energies of 22 transition metals missed by 0.4 eV per atom on average, and a compound carries its elements' errors in proportion.", "A label such as O1 counts that element's sites, in the structure's order.", "The formation energy is relative to bcc K, bcc Li, fcc Pd (ferromagnetic in r²SCAN, unlike the real metal; the moments lower that metal by about 10 meV per Pd atom) and O₂ molecules.", "Our list of phases has no other structure of this formula, so none was compared.", "In our tests on compounds of Rh, Ir, Pd, Pt or Au with oxygen or a halogen, the gap in r²SCAN was typically 30 to 50% narrower than HSE06's, which may itself be too wide."], "values": {"formation_energy_eV_per_atom": -1.434, "energy_above_hull_meV_per_atom": 0, "cohesive_energy_eV_per_atom": 3.69, "band_gap_eV": 1.26, "gap_is_direct": false, "least_direct_gap_eV": 1.49, "density_g_per_cm3": 4.06, "volume_Å3_per_atom": 11.93, "magnetic_order": "none", "dimensions_of_bonding": 3, "is_polar": false, "nearest_neighbours_Å": {"Li–O": 1.83, "Pd–O": 2.07, "K–O": 2.66}, "neighbours": {"K": "7 O (1 at 2.66, 4 at 2.78 and 2 at 2.84 Å) and 1 Li at 2.85 Å [1 more O at 3.41 Å]", "Li": "4 O (2 at 1.83, 1 at 1.91 and 1 at 2.05 Å) [LiO₄ tetrahedron, uneven bonds, angles 101 to 124°]", "Pd": "6 O at 2.07 Å [PdO₆ octahedron, angles 78 to 102°]", "O1": "3 Li (2 at 1.83 and 1 at 2.05 Å), 1 Pd at 2.07 Å and 3 K (1 at 2.66 and 2 at 2.78 Å)", "O2": "1 Li at 1.91 Å, 2 Pd at 2.07 Å and 4 K (2 at 2.78 and 2 at 2.84 Å)"}, "shortest_distances_of_other_pairs_Å": {"Li–Li": 2.32, "Li–Pd": 2.65, "K–K": 3.08, "K–Pd": 3.17, "Pd–Pd": 3.23}, "lowest_mixture_of_other_formulas": [{"formula": "K2PdO3", "space_group": "P6_3/mcm", "share_of_atoms": 0.667, "formation_energy_eV_per_atom": -1.136, "structure_is_from": "Alexandria"}, {"formula": "Li2O", "space_group": "Fm-3m", "share_of_atoms": 0.333, "formation_energy_eV_per_atom": -1.982, "structure_is_from": "the Materials Project"}], "energy_above_that_mixture_meV_per_atom": -16}, "structure": {"cell": {"a": 11.755, "b": 3.228, "c": 5.978, "beta": 108.87}, "sites": [["K", "4i", 0.1372, 0, 0.5521], ["Li", "4i", 0.3213, 0, 1.0014], ["Pd", "2a", 0, 0, 0], ["O", "4i", 0.1858, 0, 0.1469], ["O", "4i", 0.4842, 0, 0.205]], "relaxed_in": "r²SCAN", "before_relaxation": {"source": "a calculated one from the Alexandria database", "space_group": "C2/m", "cell": {"a": 11.963, "b": 3.299, "c": 6.072, "beta": 109.02}, "sites": [["K", "4i", 0.1376, 0, 0.5511], ["Li", "4i", 0.322, 0, 0.9998], ["Pd", "2a", 0, 0, 0], ["O", "4i", 0.1865, 0, 0.1486], ["O", "4i", 0.4847, 0, 0.2048]]}}, "notes_on_the_results": {"notes": ["Through its 4 O, Li shares edges with 2 Li and 2 Pd, and corners with 2 Li (Li–O–Li 124°) and 1 Pd. Through its 6 O, Pd shares edges with 4 Li and 2 Pd, and corners with 2 Li. That count leaves out K.", "The relaxed crystal is itself among the listed phases, one from Alexandria.", "No moments survive from a start with parallel spins.", "The band gap is indirect, from the zone-boundary point k = (1, 0, 0) to a point near k = (0.06, 0.47, −0.5). The least direct gap lies at a point near k = (0.55, 0.39, −0.49). Here k is in the reciprocal axes of the conventional cell."]}, "run_times": {"relaxation_and_ground_state": ["The learned potential PET-MAD, first guess at the structure, which DFT may not use (9 atoms): 11 s on 4 vCPUs (Intel Xeon).", "r²SCAN single point, 2 runs (9 atoms): 11 s (96 k-points, spin-polarised) and 18 s (432 k-points) on 4 vCPUs (Intel Xeon).", "r²SCAN relaxation (9 atoms, 96 k-points, 6 steps): 12 s on 4 vCPUs (Intel Xeon).", "r²SCAN single point with band energies, 3 runs (9 atoms, 96 k-points): from 8 s (bands at 30 k-points) to 16 s (bands at 179 k-points) on 4 vCPUs (Intel Xeon), summing to 35 s.", "Together these used 5.8 vCPU-minutes."]}}